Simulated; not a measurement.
{"formula": "SrRu2Zn2B", "space_group": "P4/mmm", "property": "surface energy and work function", "of": {"face": "(0 0 1)", "terminations": ["Sr, with Zn at 1.37 Å beneath it as cut", "Zn, with Ru2B at 1.46 Å beneath it as cut"]}, "method": {"name": "r²SCAN on a slab", "program": "dft", "known_error": "In our r²SCAN tests on four faces of Fe and Ni, work functions were 0.25 to 1.0 eV too low, and Fe's mean surface energy matched measurement; other magnets' are untested."}, "notes": ["The slab was started in the crystal's magnetic order, and no other was tried at the face.", "The surface stress is rough: in our test on one face of a metal, it went from 0.8 to 1.9 N/m with the mesh and the thickness.", "The cut breaks 22.6 Sr–Ru (3.53 Å), 22.6 Sr–Zn (3.28 Å), 5.7 Sr–B (2.83 Å) and 5.7 Zn–Zn (2.74 Å) bonds per nm², for the two new faces together.", "The slab's two sides differ, so its energy and stress are their means, and any pair of numbers is in the order of the terminations.", "The slab is bare and stoichiometric. A learned potential (PET-OMat) chose its cut and starting positions, from which r²SCAN relaxed it, with its middle held. A reconstruction may have been missed, and no other thickness was tried."], "caution": "The crystal's structure or ground state is in some doubt; see the notes after the results.", "values": {"mean_surface_energy_J_per_m2": 1.11, "work_function_eV": [2.58, 4.04], "mean_tensile_surface_stress_averaged_over_directions_N_per_m": 0.8, "outer_atoms_move_out_from_slab_middle_A": [{"Sr": -0.12}, {"Zn": -0.09}]}, "structure": {"cell": {"a": 4.207, "c": 5.659}, "sites": [["Sr", "1a", 0, 0, 0], ["Ru", "2e", 0, 0.5, 0.5], ["Zn", "2h", 0.5, 0.5, 0.2423], ["B", "1b", 0, 0, 0.5]], "relaxed_in": "r²SCAN", "starting_structure": "a calculated one, made by putting other elements into a structure from the Materials Project or the Crystallography Open Database and relaxing it with the learned potential PET-OMat", "slab": {"atoms": 12, "thickness_A": 11.3, "surface_cell": {"a": 4.21, "b": 4.21, "gamma": 90.0}}}, "ground_state": {"method": "r²SCAN", "program": "dft", "energy_above_hull_meV_per_atom": 30, "magnetic_order": "ferromagnetic", "kind_of_order_is_decided_in_this_method": false}, "notes_on_the_results": {"notes": ["Another cut of this face gives 1.12 J/m².", "The remaining notes are on the crystal's structure and ground state.", "The magnetic order is undecided, since the lowest states are too close to rank with confidence. DFT often gives a metal weak moments that the real one lacks, so this one's may not be real."]}, "run_times": {"this_property": ["The learned potential PET-OMat, first guess at the structure, which DFT may not use (6 atoms): 10 s on 4 vCPUs (AMD EPYC).", "The learned potential PET-OMat, screening and relaxations of candidate slabs, 3 runs (at most 96 atoms): from 30 s (1 face) to 4.2 min (12 faces) on 16 vCPUs (AMD EPYC), summing to 5.5 min.", "r²SCAN relaxation in a fixed cell, 6 runs (spin-polarised, cell with vacuum): from 24 s (12 atoms, 81 k-points, 4 steps) to 3.0 min (48 atoms, 27 k-points, 5 steps) on 16 vCPUs, summing to 11 min.", "r²SCAN single point, 10 runs (spin-polarised): from 10 s (6 atoms, 2,028 k-points) to 8.5 min (48 atoms, 52 k-points, cell with vacuum) on 16 vCPUs, summing to 15 min.", "Together these used 8.2 vCPU-hours.", "These runs were for 5 cuts of its faces together."]}}